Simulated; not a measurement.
{"formula": "EuHI", "space_group": "P4/nmm", "property": "band gap", "method": {"name": "HSE06, without phonons or spin–orbit coupling, but for the values that name the coupling", "program": "our DFT code", "known_error": "In our tests on three rock-salt chalcogenides of divalent europium, HSE06's gap was 1 to 1.5 eV narrower than the measured one, and we have no test on its other compounds."}, "notes": ["With divalent europium this gap depends on the code: VASP's is usually about 0.3 eV narrower than our DFT code's.", "That is with the moments along c, and is only an estimate, since a magnet's band edges may be other states in the two methods.", "The remaining notes are on the crystal's structure and ground state.", "r²SCAN can make the volume of a compound of divalent Eu 5% too small.", "r²SCAN puts europium's filled 4f states too high, so the real gap may be much wider than r²SCAN's.", "r²SCAN+rVV10 can choose the wrong magnetic order, or give one to a crystal that really has none."], "structure": {"origin_choice": 2, "cell": {"a": 4.207, "c": 8.334}, "sites": [["Eu", "2c", 0.25, 0.25, 0.1499], ["H", "2a", 0.75, 0.25, 0], ["I", "2c", 0.25, 0.25, 0.6718]], "relaxed_in": "r²SCAN+rVV10", "starting_structure": "a calculated one, made by putting other elements into a structure from the Materials Project or the Crystallography Open Database and relaxing it with the learned potential PET-OMat"}, "values": {"band_gap_eV": 2.58, "gap_type": "direct", "valence_top_at": "Z", "conduction_bottom_at": "Z", "least_direct_gap_eV": 2.58, "band_gap_with_spin_orbit_eV": 2.36}, "ground_state": {"method": "r²SCAN+rVV10", "program": "our DFT code", "energy_above_hull_meV_per_atom": 0, "band_gap_eV": 0.85, "band_gap_with_spin_orbit_eV": 0.63, "magnetic_order": "ferromagnetic"}, "notes_on_the_results": {"notes": ["Both edges belong to the majority spin.", "The gap with spin–orbit coupling is HSE06's, less the 0.22 eV that the coupling takes from the gap in r²SCAN+rVV10 on this structure."]}, "run_times": {"this_property": ["Our DFT code, HSE06 single point with band energies (6 atoms, 75 k-points, bands at 9 k-points, spin-polarised): 23 s on 16 vCPUs (AMD EPYC)."]}}